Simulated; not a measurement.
{"formula": "La2Nb2O5Se2", "space_group": "I4/mmm", "property": "band gap", "method": {"name": "HSE06, without phonons or spin–orbit coupling", "program": "dft", "known_error": "In our tests HSE06 left no gap in two magnets that are measured to have one of about 1 eV or more."}, "notes": ["The calculation keeps the crystal's symmetry, so it could miss a gap that needs orbitals or charges to order, or atoms to pair.", "Spin–orbit coupling, which is left out, can open a gap in a partly filled 4d or 5d shell.", "An atomic sphere holds only a third to three quarters of a 4d or 5d ion's spin.", "The remaining notes are on the crystal's structure and ground state.", "Without a U, r²SCAN can turn an insulating oxide or halide with moments into a metal.", "r²SCAN can give a metal moments that are too large, or that the real one lacks, and can choose the wrong order."], "caution": "The crystal's structure or ground state is in some doubt; see the notes after the results.", "values": {"band_gap_eV": 0.0, "sizes_of_the_largest_moments_within_atomic_spheres_μB": {"Nb": 0.34, "O": 0.1}}, "structure": {"cell": {"a": 4.095, "c": 23.597}, "sites": [["La", "4e", 0, 0, 0.3416], ["Nb", "4e", 0, 0, 0.0799], ["O", "2a", 0, 0, 0], ["O", "8g", 0, 0.5, 0.0922], ["Se", "4e", 0, 0, 0.2013]], "relaxed_in": "r²SCAN", "starting_structure": "a calculated one from the Alexandria database"}, "ground_state": {"method": "r²SCAN", "program": "dft", "energy_above_hull_meV_per_atom": 94, "band_gap_eV": 0.0, "magnetic_order": "ferromagnetic", "kind_of_order_is_decided_in_this_method": false}, "notes_on_the_results": {"notes": ["Neither spin has a gap at the Fermi level in HSE06.", "The remaining notes are on the crystal's structure and ground state.", "The magnetic order is undecided, since the lowest states are too close to rank with confidence."]}, "run_times": {"this_property": ["HSE06 single point with band energies (11 atoms, 147 k-points, bands at 8 k-points, spin-polarised): 64 s on 16 vCPUs (AMD EPYC).", "HSE06 single point with band energies (11 atoms, 147 k-points, bands at 8 k-points, spin-polarised): 46 s on 32 vCPUs (AMD EPYC).", "PBEsol+U single point, 2 runs (11 atoms, 25 k-points, spin-polarised): 12 to 49 s each on 4 vCPUs (AMD EPYC).", "PBEsol+U search for the lowest filling of the orbitals (11 atoms, 25 k-points, spin-polarised, light settings): 2.1 min on 4 vCPUs (AMD EPYC).", "PBEsol+U single point, 2 runs (11 atoms, 25 k-points, spin-polarised): 6 to 11 s each on 4 vCPUs (AMD EPYC).", "Together these used 55 vCPU-minutes."]}}